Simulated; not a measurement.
{"material": "amorphous Zr₀.₆Hf₀.₄O₂ on Ge", "family": "amorphous insulators on silicon, germanium and other cubic channels", "design": {"channel": "Ge", "host": "Zr", "guest": "Hf", "share": 0.4, "nitrogen": 0}, "what": "one periodic stack of amorphous Zr₀.₆Hf₀.₄O₂ and Ge(001), with two interfaces", "formula": "Hf16Zr24Ge88O96", "method": "A stack is periodic, with two abrupt interfaces on Ge(001), and has no native oxide, interlayer, hydrogen or fixed charge. The insulator has just enough extra anions to take the electrons of the faces' cut bonds. The insulator was melted and quenched between the faces by the learned potential PET-MAD, with every mass set to 25 u, under restraints that keep the channel whole, its back bonds free of anions, the anions apart and the film unpolarised. Then r²SCAN relaxed it for up to about eight steps at one k-point, with the channel's inner planes held, and lined up the two sides by the potentials at their atoms. The insulator's edges are medians over 6 cells of the glass alone, which PET-MAD quenched and r²SCAN relaxed. They are from PBE0 with 1/ε∞ of exact exchange, in one snapshot of PET-MAD's zero-point and 300 K vibrations. The channel's edges are HSE06's at r²SCAN's lattice, with the valence edge raised as spin–orbit coupling raises r²SCAN's. The code is our DFT code, but for the channel's lattice and spin–orbit shift and the glass's ε∞, which are VASP's.", "check_against_measurements": {"summary": "This method failed its check, against internal photoemission from one group on 12 channels and photoemission from seven groups on silicon. Between channels, a change in the insulator's conduction edge over the channel's valence edge was 0.68 eV off (root mean square), where 0.5 was allowed and predicting no change gives 0.70. A change of insulator was 0.69 eV off for electrons, against 0.64, and 0.87 for holes, against 0.92. Without silica, both were about twice as far off as predicting no change. Against internal photoemission, the conduction edges of insulators other than silica lay 0.5 eV too low on silicon, on average, and 0.5 eV too high on germanium. Barriers for holes were 0.7 eV too high on average, and Al₂O₃'s and HfO₂'s on silicon 0.9 to 2.3 eV too high. Nine of the alloy channels weren't compared, SiGe among them. The channel's gap, which the barrier for electrons subtracts, is unchecked, as are the density, the permittivity and the bonds.", "properties": {}}, "caveats": ["The potential feels no long-range field, and it sets where the ions near the interface end up, and so the interface's dipole. Melting eight pairs again in r²SCAN moved their mean barriers by up to 0.7 eV, and the standard errors leave that out.", "A stack has a gap if r²SCAN gives it over 0.3 eV at its one k-point. The others are averaged in, and the mean is unsound if they are the majority.", "By our own rule, a cell is partly crystallised if its cations' strongest Bragg peak is over half a perfect crystal's. Glassy ones have 0.15 to 0.4 of it, and some lie between.", "The hybrid's gaps of these glasses can miss those of real films by about 2 eV either way. Silica's is 9.9 eV against a measured 8.9 (Afanas'ev and Stesmans, 2000)."], "this_stack": {"electron_barrier_ev": 2.33, "hole_barrier_ev": 2.685, "r2scan_gap_at_one_k_point_ev": 0.562}, "mean_of_all_stacks": {"electron_barrier_ev": 2.233, "hole_barrier_ev": 2.783, "percent_with_a_gap": 100.0}, "partly_crystallised": false, "strongest_bragg_peak_of_the_cations": 0.273, "mean_atom_of_the_channel_faces": {"bonds_to_insulator_anions": 1.938, "bonds_to_insulator_cations": 0.0, "bonds_along_the_face": 0.0, "share_with_under_four_bonds": 0.062}, "largest_force_left_ev_angstrom": 0.255, "quench_ps": 14.4, "structure_from_learned_potential": {"lattice_angstrom": [[11.361, 0.0, 0.0], [0.0, 11.361, 0.0], [0.0, 0.0, 31.125]], "sites_fractional": [["Ge", 0.0328, 0.0186, 0.454], ["Ge", 0.2283, 0.2354, 0.4604], ["Ge", 0.0031, 0.4974, 0.4503], ["Ge", 0.3067, 0.7871, 0.4634], ["Ge", 0.5049, 0.9999, 0.4485], ["Ge", 0.7233, 0.1964, 0.456], ["Ge", 0.5336, 0.504, 0.4615], ["Ge", 0.7297, 0.7318, 0.463], ["Ge", 0.128, 0.3677, 0.4095], ["Ge", 0.3716, 0.1322, 0.4114], ["Ge", 0.1481, 0.8744, 0.4141], ["Ge", 0.386, 0.6226, 0.4174], ["Ge", 0.6341, 0.3644, 0.4135], ["Ge", 0.8789, 0.1137, 0.4097], ["Ge", 0.6308, 0.8658, 0.4098], ["Ge", 0.8734, 0.6329, 0.4138], ["Ge", 0.9956, 0.2485, 0.3648], ["Ge", 0.2541, 0.0032, 0.365], ["Ge", 0.0073, 0.7551, 0.3684], ["Ge", 0.2547, 0.5042, 0.3681], ["Ge", 0.5007, 0.2538, 0.3664], ["Ge", 0.7516, 0.9948, 0.3646], ["Ge", 0.4996, 0.7446, 0.366], ["Ge", 0.7529, 0.4988, 0.3671], ["Ge", 0.125, 0.125, 0.3194], ["Ge", 0.375, 0.375, 0.3194], ["Ge", 0.125, 0.625, 0.3194], ["Ge", 0.375, 0.875, 0.3194], ["Ge", 0.625, 0.125, 0.3194], ["Ge", 0.875, 0.375, 0.3194], ["Ge", 0.625, 0.625, 0.3194], ["Ge", 0.875, 0.875, 0.3194], ["Ge", 0.0, 0.0, 0.2738], ["Ge", 0.25, 0.25, 0.2738], ["Ge", 0.0, 0.5, 0.2738], ["Ge", 0.25, 0.75, 0.2738], ["Ge", 0.5, 0.0, 0.2738], ["Ge", 0.75, 0.25, 0.2738], ["Ge", 0.5, 0.5, 0.2738], ["Ge", 0.75, 0.75, 0.2738], ["Ge", 0.125, 0.375, 0.2281], ["Ge", 0.375, 0.125, 0.2281], ["Ge", 0.125, 0.875, 0.2281], ["Ge", 0.375, 0.625, 0.2281], ["Ge", 0.625, 0.375, 0.2281], ["Ge", 0.875, 0.125, 0.2281], ["Ge", 0.625, 0.875, 0.2281], ["Ge", 0.875, 0.625, 0.2281], ["Ge", 0.0, 0.25, 0.1825], ["Ge", 0.25, 0.0, 0.1825], ["Ge", 0.0, 0.75, 0.1825], ["Ge", 0.25, 0.5, 0.1825], ["Ge", 0.5, 0.25, 0.1825], ["Ge", 0.75, 0.0, 0.1825], ["Ge", 0.5, 0.75, 0.1825], ["Ge", 0.75, 0.5, 0.1825], ["Ge", 0.125, 0.125, 0.1369], ["Ge", 0.375, 0.375, 0.1369], ["Ge", 0.125, 0.625, 0.1369], ["Ge", 0.375, 0.875, 0.1369], ["Ge", 0.625, 0.125, 0.1369], ["Ge", 0.875, 0.375, 0.1369], ["Ge", 0.625, 0.625, 0.1369], ["Ge", 0.875, 0.875, 0.1369], ["Ge", 0.0004, 0.0014, 0.0868], ["Ge", 0.2527, 0.248, 0.0913], ["Ge", 0.9978, 0.4997, 0.09], ["Ge", 0.2439, 0.759, 0.0938], ["Ge", 0.496, 0.9975, 0.0896], ["Ge", 0.7577, 0.2464, 0.0911], ["Ge", 0.4972, 0.5002, 0.0923], ["Ge", 0.7556, 0.7474, 0.0885], ["Ge", 0.1432, 0.3895, 0.0479], ["Ge", 0.3514, 0.107, 0.0437], ["Ge", 0.1237, 0.8648, 0.0422], ["Ge", 0.3762, 0.6436, 0.0529], ["Ge", 0.6164, 0.3615, 0.0506], ["Ge", 0.8934, 0.1458, 0.0394], ["Ge", 0.6395, 0.8873, 0.0445], ["Ge", 0.8664, 0.6079, 0.0397], ["Ge", 0.0272, 0.2953, 0.9923], ["Ge", 0.2108, 0.999, 0.9867], ["Ge", 0.0165, 0.7162, 0.9988], ["Ge", 0.2487, 0.541, 0.0035], ["Ge", 0.4992, 0.2229, 0.0076], ["Ge", 0.733, 0.0467, 0.9991], ["Ge", 0.522, 0.7387, 0.0079], ["Ge", 0.7127, 0.4852, 0.9969], ["O", 0.5211, 0.0934, 0.8453], ["O", 0.8227, 0.1093, 0.6309], ["O", 0.0558, 0.8818, 0.6687], ["O", 0.185, 0.6757, 0.6411], ["Zr", 0.3624, 0.0194, 0.7228], ["O", 0.6044, 0.7941, 0.7518], ["Zr", 0.9809, 0.0182, 0.6326], ["O", 0.6577, 0.4358, 0.947], ["O", 0.4377, 0.6471, 0.8861], ["O", 0.1354, 0.3051, 0.9477], ["Hf", 0.5169, 0.5466, 0.9329], ["O", 0.1189, 0.1304, 0.6344], ["O", 0.4749, 0.7434, 0.9544], ["O", 0.0128, 0.4908, 0.5043], ["Zr", 0.5545, 0.7938, 0.8949], ["Zr", 0.0134, 0.7167, 0.6374], ["Zr", 0.6411, 0.616, 0.7892], ["O", 0.9902, 0.6672, 0.7003], ["Zr", 0.3231, 0.5607, 0.8468], ["O", 0.2617, 0.7225, 0.5112], ["O", 0.6146, 0.1397, 0.9836], ["O", 0.9348, 0.3647, 0.8685], ["Hf", 0.6185, 0.2148, 0.7588], ["O", 0.7961, 0.4523, 0.5513], ["O", 0.674, 0.2418, 0.8763], ["Hf", 0.4387, 0.2908, 0.6589], ["O", 0.1125, 0.4505, 0.6817], ["Hf", 0.3011, 0.341, 0.9239], ["O", 0.0072, 0.8801, 0.8697], ["O", 0.0532, 0.6579, 0.5717], ["O", 0.859, 0.7423, 0.818], ["O", 0.4701, 0.3325, 0.5936], ["Hf", 0.7768, 0.3516, 0.8414], ["O", 0.9264, 0.3201, 0.6898], ["O", 0.2033, 0.9892, 0.7497], ["O", 0.0047, 0.5145, 0.7597], ["O", 0.6324, 0.6174, 0.4782], ["O", 0.3538, 0.128, 0.6714], ["O", 0.7882, 0.0261, 0.9469], ["O", 0.7898, 0.602, 0.7477], ["O", 0.6937, 0.261, 0.5901], ["Zr", 0.0241, 0.4523, 0.9103], ["Zr", 0.7207, 0.8042, 0.6986], ["O", 0.5537, 0.7323, 0.6713], ["O", 0.803, 0.2306, 0.5027], ["Zr", 0.6915, 0.0575, 0.8841], ["O", 0.5915, 0.1862, 0.654], ["O", 0.9187, 0.3067, 0.6049], ["O", 0.4732, 0.5522, 0.8068], ["O", 0.6159, 0.7534, 0.8315], ["Hf", 0.5505, 0.9129, 0.8011], ["O", 0.7628, 0.8504, 0.8896], ["Hf", 0.1495, 0.4141, 0.7476], ["O", 0.8697, 0.8415, 0.7358], ["O", 0.5541, 0.9672, 0.9132], ["O", 0.7751, 0.6648, 0.6663], ["O", 0.6098, 0.0968, 0.4751], ["Zr", 0.8938, 0.5124, 0.693], ["Zr", 0.3762, 0.0262, 0.8865], ["O", 0.0761, 0.0333, 0.9596], ["O", 0.6885, 0.9324, 0.6593], ["O", 0.0777, 0.2645, 0.7589], ["O", 0.809, 0.2467, 0.792], ["O", 0.3716, 0.8855, 0.6857], ["Zr", 0.8878, 0.9293, 0.826], ["Hf", 0.2244, 0.7013, 0.5733], ["Hf", 0.8384, 0.1876, 0.5627], ["Hf", 0.7664, 0.2645, 0.6568], ["O", 0.5887, 0.5946, 0.9977], ["O", 0.5346, 0.3142, 0.7178], ["O", 0.7736, 0.7844, 0.513], ["Hf", 0.8035, 0.6781, 0.8764], ["O", 0.302, 0.5439, 0.5898], ["O", 0.9617, 0.9348, 0.4931], ["O", 0.4115, 0.9002, 0.4792], ["O", 0.4447, 0.4178, 0.8882], ["O", 0.9356, 0.3992, 0.9666], ["Hf", 0.6233, 0.4134, 0.5625], ["O", 0.126, 0.6134, 0.9762], ["O", 0.4354, 0.8775, 0.8506], ["O", 0.6196, 0.3546, 0.8032], ["O", 0.5535, 0.5673, 0.7324], ["O", 0.1219, 0.1302, 0.4791], ["O", 0.2925, 0.1686, 0.5733], ["Hf", 0.634, 0.0468, 0.6164], ["Zr", 0.3026, 0.3451, 0.5665], ["Zr", 0.9491, 0.9501, 0.9234], ["O", 0.3121, 0.9832, 0.945], ["O", 0.7331, 0.4356, 0.6714], ["O", 0.9499, 0.8044, 0.9599], ["Zr", 0.8646, 0.9083, 0.5447], ["O", 0.201, 0.4641, 0.8872], ["Zr", 0.0817, 0.3057, 0.6385], ["O", 0.3875, 0.8597, 0.7693], ["O", 0.9636, 0.0618, 0.567], ["O", 0.3183, 0.6123, 0.7144], ["O", 0.5258, 0.0543, 0.755], ["Zr", 0.4301, 0.4363, 0.7549], ["O", 0.7073, 0.9837, 0.8204], ["O", 0.0702, 0.8142, 0.7803], ["O", 0.1132, 0.3818, 0.5799], ["O", 0.268, 0.4627, 0.7921], ["O", 0.4146, 0.2722, 0.965], ["O", 0.9229, 0.8525, 0.6029], ["O", 0.6572, 0.6481, 0.9121], ["O", 0.5184, 0.4295, 0.5108], ["O", 0.9433, 0.5423, 0.6308], ["Zr", 0.9604, 0.4835, 0.5676], ["O", 0.2765, 0.324, 0.5023], ["Zr", 0.4944, 0.273, 0.8484], ["O", 0.9657, 0.0753, 0.6981], ["Hf", 0.9236, 0.1933, 0.7457], ["O", 0.9549, 0.0389, 0.7801], ["O", 0.7345, 0.0256, 0.5601], ["O", 0.3054, 0.3725, 0.7143], ["Zr", 0.4345, 0.7402, 0.7181], ["O", 0.3466, 0.4974, 0.9613], ["O", 0.4748, 0.0037, 0.6008], ["O", 0.2373, 0.9903, 0.8498], ["O", 0.7497, 0.1888, 0.7166], ["O", 0.6057, 0.5522, 0.5969], ["Hf", 0.9458, 0.6834, 0.7651], ["Zr", 0.2342, 0.8636, 0.8083], ["O", 0.8698, 0.0582, 0.873], ["Zr", 0.0362, 0.9364, 0.7304], ["O", 0.2685, 0.34, 0.6349], ["Hf", 0.2743, 0.5214, 0.6577], ["O", 0.2402, 0.7036, 0.8318], ["O", 0.452, 0.4751, 0.6619], ["O", 0.3447, 0.2077, 0.8834], ["O", 0.4268, 0.2724, 0.7904], ["Zr", 0.6105, 0.5666, 0.659], ["O", 0.9392, 0.6009, 0.9027], ["Zr", 0.3057, 0.0305, 0.61], ["O", 0.7446, 0.5327, 0.8377], ["O", 0.2376, 0.875, 0.5902]]}, "structure_after_r2scan": {"lattice_angstrom": [[11.361, 0.0, 0.0], [0.0, 11.361, 0.0], [0.0, 0.0, 31.125]], "sites_fractional": [["Ge", 0.0256, 0.0206, 0.4536], ["Ge", 0.2208, 0.2386, 0.4586], ["Ge", 0.9927, 0.499, 0.4495], ["Ge", 0.2993, 0.7884, 0.4617], ["Ge", 0.4974, 0.999, 0.4459], ["Ge", 0.7155, 0.1965, 0.4539], ["Ge", 0.5307, 0.5072, 0.4598], ["Ge", 0.7222, 0.737, 0.4598], ["Ge", 0.1225, 0.371, 0.4087], ["Ge", 0.3662, 0.1347, 0.4112], ["Ge", 0.1424, 0.8778, 0.4141], ["Ge", 0.3821, 0.6237, 0.4175], ["Ge", 0.6286, 0.3655, 0.413], ["Ge", 0.8735, 0.1146, 0.4093], ["Ge", 0.6245, 0.8679, 0.4074], ["Ge", 0.869, 0.6382, 0.4124], ["Ge", 0.993, 0.2474, 0.3642], ["Ge", 0.2519, 0.0029, 0.3645], ["Ge", 0.007, 0.7557, 0.3671], ["Ge", 0.253, 0.5045, 0.3671], ["Ge", 0.4982, 0.2526, 0.3654], ["Ge", 0.7499, 0.9943, 0.3634], ["Ge", 0.4967, 0.7425, 0.3649], ["Ge", 0.7513, 0.4976, 0.3665], ["Ge", 0.125, 0.125, 0.3194], ["Ge", 0.375, 0.375, 0.3194], ["Ge", 0.125, 0.625, 0.3194], ["Ge", 0.375, 0.875, 0.3194], ["Ge", 0.625, 0.125, 0.3194], ["Ge", 0.875, 0.375, 0.3194], ["Ge", 0.625, 0.625, 0.3194], ["Ge", 0.875, 0.875, 0.3194], ["Ge", 0.0, 0.0, 0.2738], ["Ge", 0.25, 0.25, 0.2738], ["Ge", 0.0, 0.5, 0.2738], ["Ge", 0.25, 0.75, 0.2738], ["Ge", 0.5, 0.0, 0.2738], ["Ge", 0.75, 0.25, 0.2738], ["Ge", 0.5, 0.5, 0.2738], ["Ge", 0.75, 0.75, 0.2738], ["Ge", 0.125, 0.375, 0.2281], ["Ge", 0.375, 0.125, 0.2281], ["Ge", 0.125, 0.875, 0.2281], ["Ge", 0.375, 0.625, 0.2281], ["Ge", 0.625, 0.375, 0.2281], ["Ge", 0.875, 0.125, 0.2281], ["Ge", 0.625, 0.875, 0.2281], ["Ge", 0.875, 0.625, 0.2281], ["Ge", 0.0, 0.25, 0.1825], ["Ge", 0.25, 0.0, 0.1825], ["Ge", 0.0, 0.75, 0.1825], ["Ge", 0.25, 0.5, 0.1825], ["Ge", 0.5, 0.25, 0.1825], ["Ge", 0.75, 0.0, 0.1825], ["Ge", 0.5, 0.75, 0.1825], ["Ge", 0.75, 0.5, 0.1825], ["Ge", 0.125, 0.125, 0.1369], ["Ge", 0.375, 0.375, 0.1369], ["Ge", 0.125, 0.625, 0.1369], ["Ge", 0.375, 0.875, 0.1369], ["Ge", 0.625, 0.125, 0.1369], ["Ge", 0.875, 0.375, 0.1369], ["Ge", 0.625, 0.625, 0.1369], ["Ge", 0.875, 0.875, 0.1369], ["Ge", 0.9991, 0.0023, 0.0871], ["Ge", 0.254, 0.2471, 0.0917], ["Ge", 0.9958, 0.5022, 0.0898], ["Ge", 0.2424, 0.7604, 0.0944], ["Ge", 0.4951, 0.9975, 0.0895], ["Ge", 0.7557, 0.2479, 0.0906], ["Ge", 0.4988, 0.4984, 0.0924], ["Ge", 0.7544, 0.7491, 0.0882], ["Ge", 0.1428, 0.389, 0.0493], ["Ge", 0.3525, 0.1077, 0.043], ["Ge", 0.1224, 0.8672, 0.0422], ["Ge", 0.3735, 0.6408, 0.0545], ["Ge", 0.6159, 0.3621, 0.0482], ["Ge", 0.89, 0.1439, 0.0387], ["Ge", 0.637, 0.8875, 0.0431], ["Ge", 0.8661, 0.6127, 0.038], ["Ge", 0.0236, 0.2977, 0.995], ["Ge", 0.2062, 0.0002, 0.9857], ["Ge", 0.0194, 0.7201, 0.9977], ["Ge", 0.2454, 0.5404, 0.0052], ["Ge", 0.4995, 0.2208, 0.0059], ["Ge", 0.733, 0.0456, 0.9972], ["Ge", 0.515, 0.7374, 0.0097], ["Ge", 0.7117, 0.4906, 0.9965], ["O", 0.506, 0.0969, 0.8448], ["O", 0.8003, 0.1248, 0.6321], ["O", 0.0305, 0.8902, 0.6674], ["O", 0.1651, 0.6857, 0.6404], ["Zr", 0.3241, 0.0211, 0.7264], ["O", 0.5813, 0.8076, 0.7528], ["Zr", 0.955, 0.0276, 0.632], ["O", 0.6619, 0.4496, 0.9447], ["O", 0.4121, 0.6447, 0.8886], ["O", 0.1309, 0.312, 0.9499], ["Hf", 0.5103, 0.549, 0.9339], ["O", 0.0976, 0.1345, 0.6345], ["O", 0.4566, 0.7403, 0.9573], ["O", 0.9872, 0.4903, 0.5037], ["Zr", 0.5158, 0.7944, 0.8964], ["Zr", 0.9936, 0.7273, 0.635], ["Zr", 0.6239, 0.6308, 0.7898], ["O", 0.9619, 0.676, 0.6979], ["Zr", 0.3007, 0.5689, 0.8458], ["O", 0.2485, 0.729, 0.51], ["O", 0.6153, 0.1387, 0.9806], ["O", 0.9229, 0.3631, 0.8797], ["Hf", 0.5704, 0.2206, 0.7539], ["O", 0.7762, 0.4313, 0.552], ["O", 0.6676, 0.2422, 0.88], ["Hf", 0.4108, 0.2986, 0.6602], ["O", 0.0874, 0.4619, 0.6798], ["Hf", 0.2962, 0.3458, 0.9249], ["O", 0.0307, 0.9011, 0.8601], ["O", 0.0366, 0.6652, 0.5703], ["O", 0.8255, 0.7349, 0.8156], ["O", 0.4456, 0.3382, 0.5946], ["Hf", 0.7757, 0.3578, 0.8448], ["O", 0.903, 0.3291, 0.6901], ["O", 0.1656, 0.984, 0.753], ["O", 0.9858, 0.5218, 0.7572], ["O", 0.6308, 0.6191, 0.4756], ["O", 0.3272, 0.1365, 0.6752], ["O", 0.7921, 0.0225, 0.9453], ["O", 0.7657, 0.5985, 0.7463], ["O", 0.6617, 0.2565, 0.5925], ["Zr", 0.0175, 0.4587, 0.9158], ["Zr", 0.6883, 0.8188, 0.6961], ["O", 0.5236, 0.7445, 0.6714], ["O", 0.7894, 0.23, 0.5017], ["Zr", 0.6892, 0.0632, 0.8847], ["O", 0.5688, 0.193, 0.6612], ["O", 0.9034, 0.3169, 0.6054], ["O", 0.4604, 0.5548, 0.8079], ["O", 0.5913, 0.7627, 0.8342], ["Hf", 0.5248, 0.9232, 0.804], ["O", 0.8107, 0.8474, 0.887], ["Hf", 0.1287, 0.4202, 0.7451], ["O", 0.8377, 0.8458, 0.7338], ["O", 0.5584, 0.9626, 0.9114], ["O", 0.7437, 0.676, 0.6665], ["O", 0.6025, 0.0957, 0.4721], ["Zr", 0.8693, 0.5188, 0.6901], ["Zr", 0.3613, 0.0402, 0.8855], ["O", 0.0748, 0.0394, 0.9576], ["O", 0.6657, 0.9464, 0.6559], ["O", 0.0771, 0.2605, 0.7482], ["O", 0.8639, 0.3033, 0.7964], ["O", 0.3382, 0.8926, 0.6869], ["Zr", 0.8725, 0.9219, 0.8245], ["Hf", 0.206, 0.7093, 0.5717], ["Hf", 0.814, 0.2048, 0.5635], ["Hf", 0.7406, 0.2686, 0.6629], ["O", 0.5842, 0.5962, 0.9976], ["O", 0.5082, 0.3417, 0.716], ["O", 0.7607, 0.798, 0.5092], ["Hf", 0.7884, 0.6757, 0.8769], ["O", 0.2801, 0.5504, 0.589], ["O", 0.9554, 0.943, 0.4944], ["O", 0.4047, 0.9002, 0.4771], ["O", 0.4463, 0.4193, 0.89], ["O", 0.9312, 0.4067, 0.9722], ["Hf", 0.5987, 0.4132, 0.564], ["O", 0.1235, 0.6094, 0.9764], ["O", 0.4103, 0.8851, 0.8532], ["O", 0.6346, 0.3047, 0.8043], ["O", 0.5309, 0.5866, 0.7329], ["O", 0.1161, 0.133, 0.4769], ["O", 0.266, 0.1753, 0.5745], ["Hf", 0.6096, 0.0661, 0.6145], ["Zr", 0.2777, 0.3494, 0.5661], ["Zr", 0.9536, 0.9511, 0.9185], ["O", 0.3077, 0.9824, 0.9437], ["O", 0.7085, 0.4434, 0.6684], ["O", 0.9735, 0.8071, 0.9548], ["Zr", 0.8447, 0.9228, 0.543], ["O", 0.1938, 0.4696, 0.8882], ["Zr", 0.0612, 0.3097, 0.6395], ["O", 0.3614, 0.869, 0.7713], ["O", 0.9379, 0.0764, 0.5674], ["O", 0.298, 0.6179, 0.7157], ["O", 0.49, 0.0591, 0.7553], ["Zr", 0.4032, 0.4625, 0.7515], ["O", 0.6917, 0.9789, 0.8229], ["O", 0.0244, 0.8224, 0.7819], ["O", 0.0931, 0.3889, 0.5801], ["O", 0.2445, 0.4765, 0.7904], ["O", 0.4108, 0.2677, 0.9635], ["O", 0.901, 0.8619, 0.6008], ["O", 0.6401, 0.6667, 0.912], ["O", 0.5104, 0.4345, 0.5095], ["O", 0.9134, 0.5573, 0.628], ["Zr", 0.9384, 0.4842, 0.5678], ["O", 0.2652, 0.3257, 0.5018], ["Zr", 0.4928, 0.2788, 0.8492], ["O", 0.9397, 0.0834, 0.697], ["Hf", 0.9107, 0.2058, 0.7481], ["O", 0.9231, 0.0465, 0.7791], ["O", 0.7124, 0.0367, 0.5604], ["O", 0.2824, 0.3822, 0.7123], ["Zr", 0.4086, 0.7536, 0.7207], ["O", 0.3448, 0.4958, 0.9633], ["O", 0.4487, 0.0228, 0.6024], ["O", 0.2303, 0.0205, 0.8463], ["O", 0.7306, 0.2083, 0.7254], ["O", 0.5887, 0.5573, 0.5962], ["Hf", 0.9177, 0.6837, 0.7623], ["Zr", 0.1787, 0.8793, 0.8152], ["O", 0.8653, 0.0584, 0.87], ["Zr", 0.9988, 0.9419, 0.7289], ["O", 0.2447, 0.348, 0.635], ["Hf", 0.251, 0.5312, 0.6561], ["O", 0.2199, 0.7146, 0.8315], ["O", 0.4269, 0.4878, 0.6608], ["O", 0.3371, 0.2198, 0.8819], ["O", 0.422, 0.2996, 0.7905], ["Zr", 0.5853, 0.5782, 0.658], ["O", 0.9247, 0.6019, 0.903], ["Zr", 0.2784, 0.0383, 0.6119], ["O", 0.7201, 0.53, 0.8376], ["O", 0.2159, 0.8828, 0.5899]]}, "definitions": "The barrier for holes is the channel's valence edge less the insulator's, and that for electrons is the insulator's conduction edge less the channel's. By our own rule, the glass's valence edge passes over one filled level for every 20 anions, which in oxides usually puts it 0.2 to 0.7 eV under the highest, and with nitrogen can put it further. Its conduction edge passes over up to as many empty levels that are spread over fewer than ten atoms.", "run_times": ["r²SCAN and HSE06 on the channel's crystal in our DFT code (8 atoms): 44 s on 16 vCPUs (Intel Xeon).", "melt, quench and vibrations of the glass with PET-MAD, 6 runs (99 atoms): 1,718 to 1,877 s each on 4 vCPUs (AMD EPYC).", "r²SCAN relaxation of the glass in our DFT code, 6 runs (99 atoms): 141 to 843 s each on 16 vCPUs (AMD EPYC, Intel Xeon).", "levels of the glass in our DFT code, once with HSE06 and twice with dielectric-dependent PBE0, 6 runs (99 atoms): 269 to 452 s each on 16 vCPUs (AMD EPYC).", "melt and quench of the insulator on the channel with PET-MAD, 10 runs (224 atoms): 1,155 to 3,379 s each on 16 vCPUs (AMD EPYC).", "r²SCAN relaxation of the stack in our DFT code, 10 runs (224 atoms): 191 to 580 s each on 16 vCPUs (AMD EPYC, Intel Xeon)."]}